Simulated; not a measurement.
{"formula": "Nb2WSi6", "space_group": "C222", "property": "orbital make-up of the electronic states", "method": {"name": "r²SCAN, with Löwdin's projections of the states", "program": "our DFT code", "known_error": "In our tests on 61 crystals, our DFT code and VASP agreed within 0.05 eV on a centre and 1 point on a share nine times in ten, but another choice of orbitals often changes a share by 10 to 60% of itself, and typically moves a centre by 0.1 eV, or by 0.3 for an early metal's d and 0.7 for a metal's p."}, "notes": ["Our DFT code projects the states on free atoms' orbitals, made orthogonal by Löwdin's method, and our own script averages over energy, so counts and shares are approximate.", "A shell's centre is the mean energy of the middle 80% of its filled states, over all its element's atoms, and its marks are the means around their 10% and 90% points. Its count includes its share of the bonds, so a formally empty shell has one too.", "Energies are from the Fermi level, and states are counted down to −17 eV. A shell may have gaps between its marks, so its centre is a mean and needn't be a level. Weight in a distant band can pull a mark far out, and the centre too.", "Densities of states are of both spins, and are converged to about 5%, except beside narrow peaks and in dips. Those at the Fermi level are averaged over about 0.1 eV, so beside a steep edge they take in its tail.", "The rest of the states lies in shells that aren't named, such as most elements' outer s, or in no orbital, as between the atoms. Most metals' empty p shells aren't projected on, so their neighbours' counts and shares take in part of that weight.", "These states are calculated without spin–orbit coupling, which would split W 5d."], "values": {"filled_shells": {"Nb 4d": {"electrons_per_atom": 4.7, "centre_eV": -3.05, "lower_mark_eV": -7.7, "upper_mark_eV": -0.7}, "W 5d": {"electrons_per_atom": 5.3, "centre_eV": -3.26, "lower_mark_eV": -7.4, "upper_mark_eV": -0.9}, "Si 3p": {"electrons_per_atom": 2.7, "centre_eV": -4.64, "lower_mark_eV": -9.8, "upper_mark_eV": -1.9}}, "states_at_the_fermi_level_per_eV_per_atom": 0.28, "mean_states_per_eV_per_atom_in_ranges_from_the_fermi_level": {"−1.5 to 0 eV": 0.28, "−0.3 to 0 eV": 0.35, "0 to 0.3 eV": 0.23, "0 to 1.5 eV": 0.22}, "shares_at_the_fermi_level_percent": {"Nb 4d": 53, "W 5d": 21, "Si 3p": 18, "the rest": 9}, "states_at_the_fermi_level_per_eV_per_atom_of_its_element": {"Nb 4d": 0.67, "W 5d": 0.52, "Si 3p": 0.074}}, "structure": {"cell": {"a": 4.718, "b": 8.244, "c": 6.534}, "sites": [["Nb", "4k", 0.25, 0.25, 0.6668], ["W", "2a", 0, 0, 0], ["Si", "4g", 0, 0.3396, 0], ["Si", "8l", 0.2395, 0.4215, 0.3315]], "relaxed_in": "r²SCAN", "starting_structure": "a calculated one from the Alexandria database"}, "ground_state": {"method": "r²SCAN", "program": "our DFT code", "energy_above_hull_meV_per_atom": 22, "magnetic_order": "none"}, "notes_on_the_results": {"notes": ["Within 1.5 eV of the Fermi level the density of states, per eV and atom and averaged over about 0.1 eV, is highest (0.42) at the lower end of that range. Within 1.5 eV of the Fermi level it is lowest (0.086) at +1.00 eV."]}, "run_times": {"this_property": ["Our DFT code, r²SCAN single point with density of states (9 atoms, 486 k-points, 2,560-point k-mesh for the density of states): 16 s on 16 vCPUs (AMD EPYC)."]}}